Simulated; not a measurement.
{"formula": "Ga7AlAs8", "space_group": "F-43m", "property": "lattice thermal conductivity", "of": {"temperature_K": 300}, "method": {"name": "the phonons' Boltzmann equation with three-phonon, four-phonon and isotope scattering, and wave-like tunnelling between branches, on forces from r²SCAN", "program": "The DFT code, phono3py 4.13 and FourPhonon 1.3, with our own scripts for the force constants", "known_error": "In our test of r²SCAN near 300 K on 44 crystals that are bonded in three dimensions, it lay typically 13% above single crystals' measured values and 50% above polycrystals', and one in ten was off by a factor of 2."}, "notes": ["The conductivity is the ordered model's. Scattering by disorder is left out, so the disordered alloy's may be several times lower, above all where it mixes unlike masses.", "The conductivity is a mean over directions, for the perfect lattice as it is at 0 K, whether or not that survives to this temperature.", "The force constants were fitted to the forces in 54 randomly displaced supercells, with Born charges found by perturbation theory with r²SCAN.", "The strongest bonds set the cubic forces' share, which says little of a loosely held atom.", "The carriers' medians are weighted by the heat that each mode carries, and that of the free path needn't be the product of the other two. These medians follow whichever modes still carry the heat, so more scattering can raise them.", "Branches are counted from the lowest at each wavevector.", "The phonons' mesh has 343 wavevectors, and a listed mode's share of the heat is that of all its equivalent wavevectors together. The modes nearest Γ also stand for the longer waves that the mesh misses, so their shares, and those of the lowest frequencies, depend on the mesh.", "Tunnelling between branches is in the conductivity, and is left out of the shares of the heat and of the medians. Tunnelling isn't calculated again for any figure in grains, with one isotope or without four-phonon scattering.", "The grains' walls are taken to scatter every phonon.", "This cell is nearly made up of copies of a smaller one, whose branches it folds together, so tunnelling's share isn't settled. In our test, on structures that a learned potential relaxed and with its forces, practically pure MgO, Si and AlN in cells of 16 to 64 atoms got 11 to 25% less conductivity than in their own cells, and up to 22% of it counted as tunnelling, against under 1%.", "Wavevectors q are in the reciprocal axes of the conventional cell."], "structure": {"cell": {"a": 11.337}, "sites": [["Ga", "4a", 0, 0, 0], ["Ga", "24g", 0.0002, 0.25, 0.25], ["Al", "4b", 0.5, 0.5, 0.5], ["As", "16e", 0.3751, 0.3751, 0.3751], ["As", "16e", 0.875, 0.875, 0.875]], "relaxed_in": "r²SCAN", "starting_structure": "an ordered model of a disordered alloy, made by putting other elements into a structure from the Materials Project or the Crystallography Open Database and relaxing it with the learned potential PET-OMat"}, "values": {"conductivity_W_per_m_K": 33, "isotopically_pure_conductivity_W_per_m_K": 34, "conductivity_in_100_nm_grains_W_per_m_K": 12, "lattice_thermal_diffusivity_mm2_per_s": 20, "isochoric_heat_capacity_MJ_per_m3_K": 1.68, "heat_carriers": {"median_free_path_nm": 320, "median_speed_km_per_s": 2.6, "median_lifetime_ps": 100, "percent_of_heat_capacity_that_carries_half_the_heat": 1.3}, "frequency_below_which_heat_is_carried_cm-1": {"50%": 52, "90%": 110}, "percent_of_heat_by_frequency_cm-1": {"0 to 20": 7, "20 to 40": 12, "40 to 60": 38, "60 to 80": 18, "80 to 100": 9, "100 to 120": 8, "120 to 140": 1, "140 to 160": 1, "over 160": 5}, "percent_of_heat_by_branch": {"1": 27, "2": 18, "3": 20, "4": 5, "5": 1, "6": 1, "7 to 48": 26}, "modes_that_carry_the_most_heat": [{"branch": 3, "at": "q = (2/7, 0, 0)", "equivalent_wavevectors": 6, "frequency_cm-1": 40, "speed_km_per_s": 4.7, "lifetime_ps": 350, "percent_of_heat": 8.0}, {"branch": 3, "at": "q = (1/7, 1/7, 1/7)", "equivalent_wavevectors": 8, "frequency_cm-1": 40, "speed_km_per_s": 5.4, "lifetime_ps": 160, "percent_of_heat": 6.8}, {"branch": 1, "at": "q = (3/7, 1/7, 1/7)", "equivalent_wavevectors": 24, "frequency_cm-1": 40, "speed_km_per_s": 3.0, "lifetime_ps": 180, "percent_of_heat": 4.8}, {"branch": 1, "at": "q = (1/7, 1/7, 1/7)", "equivalent_wavevectors": 8, "frequency_cm-1": 20, "speed_km_per_s": 2.6, "lifetime_ps": 380, "percent_of_heat": 3.7}, {"branch": 2, "at": "q = (1/7, 1/7, 1/7)", "equivalent_wavevectors": 8, "frequency_cm-1": 20, "speed_km_per_s": 2.6, "lifetime_ps": 380, "percent_of_heat": 3.7}, {"branch": 1, "at": "q = (2/7, 2/7, 0)", "equivalent_wavevectors": 12, "frequency_cm-1": 29, "speed_km_per_s": 2.4, "lifetime_ps": 390, "percent_of_heat": 3.6}, {"branch": 1, "at": "q = (3/7, 3/7, 1/7)", "equivalent_wavevectors": 24, "frequency_cm-1": 43, "speed_km_per_s": 2.0, "lifetime_ps": 300, "percent_of_heat": 3.2}, {"branch": 3, "at": "q = (2/7, 2/7, 0)", "equivalent_wavevectors": 12, "frequency_cm-1": 60, "speed_km_per_s": 4.6, "lifetime_ps": 79, "percent_of_heat": 2.8}], "heat_capacity_weighted_anharmonic_linewidth_percent_of_frequency": 0.4, "cubic_forces_at_classical_thermal_displacements_percent_of_harmonic": 16, "four_phonon_percent_of_heat_carrying_phonons_scattering": 9, "tunnelling_percent_of_conductivity": null}, "ground_state": {"method": "r²SCAN", "program": "dft", "energy_above_hull_meV_per_atom": 1, "magnetic_order": "none"}, "notes_on_the_results": {"notes": ["The conductivity would be 11% higher without four-phonon scattering, and 2% lower in the relaxation-time approximation.", "Our own correction for the longest sound waves, which phono3py's mesh samples poorly, gives 13% of the conductivity.", "A separate calculation of its harmonic spectrum, by frozen waves, found no imaginary mode at its own wavevectors.", "The remaining notes are on the crystal's structure and ground state.", "At its size, the gap in r²SCAN is typically 20 to 40% too narrow, by our tests, and can be under half the real one."]}, "run_times": {"this_property": ["Drawing of randomly displaced supercells: 1 s on 4 vCPUs (AMD EPYC).", "r²SCAN single point, 6 runs (48 atoms, 4 k-points): 22 to 36 s each on 4 vCPUs (AMD EPYC), summing to 2.8 min.", "r²SCAN single point, 52 runs: from 11 s (48 atoms, 2×2×2 k-mesh) to 62 s (80 atoms, 12 k-points) on 16 vCPUs (AMD EPYC), summing to 20 min.", "r²SCAN DFPT permittivity and Born charges with their ground state (16 atoms, 4×4×4 k-mesh, 7×7×7 k-mesh for the density and further k-points of its own for the field's response): 45 s on 16 vCPUs (AMD EPYC).", "phono3py and FourPhonon, phonon Boltzmann transport with three-phonon scattering and randomly sampled four-phonon processes, after a fit of force constants to given forces (16 atoms, 343 three-phonon q-points): 43 s on 16 vCPUs (AMD EPYC).", "Together these used 5.8 vCPU-hours."]}}